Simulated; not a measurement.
{"formula": "OsO4", "space_group": "C2/c", "property": "band gap", "method": {"name": "HSE06, without phonons or spin–orbit coupling, but for the values that name the coupling", "program": "dft", "known_error": "In our tests on crystals of molecules or rare-gas atoms, HSE06's gap was 2 to 4.6 eV narrower than our G₀W₀'s and 3.8 narrower than one measured band gap, though 0.3 above one edge of absorption."}, "notes": ["The change that spin–orbit coupling makes to the gap is from HSE06 made self-consistent with it.", "Coordinates of k are in the reciprocal axes of the conventional cell."], "values": {"band_gap_eV": 4.62, "gap_type": "indirect", "valence_top_at": "zone-boundary point k = (0.5, 0.5, −0.5)", "conduction_bottom_at": "zone-boundary point k = (1, 0, 0)", "least_direct_gap_eV": 4.7, "least_direct_gap_at": "zone-boundary point k = (1, 0, 0)", "band_gap_with_spin_orbit_eV": 4.61, "least_direct_gap_with_spin_orbit_eV": 4.69}, "structure": {"cell": {"a": 9.172, "b": 4.332, "c": 8.329, "beta": 116.58}, "sites": [["Os", "4e", 0, 0.2453, 0.25], ["O", "8f", 0.1186, 0.0182, 0.4267], ["O", "8f", 0.1199, 0.4722, 0.1921]], "relaxed_in": "r²SCAN+rVV10", "starting_structure": "a calculated one from the Materials Project"}, "ground_state": {"method": "r²SCAN+rVV10", "program": "dft", "energy_above_hull_meV_per_atom": 0, "band_gap_eV": 3.62, "band_gap_with_spin_orbit_eV": 3.6, "magnetic_order": "none"}, "run_times": {"this_property": ["HSE06 single point with band energies, 2 runs (10 atoms): 11 s (50 k-points, bands at 5 k-points) and 11 s (30 k-points, bands at 3 k-points) on 16 vCPUs (Intel Xeon).", "HSE06+SOC single point with band energies (10 atoms, 30 k-points, bands at 3 k-points): 50 s on 16 vCPUs (Intel Xeon).", "Together these used 19 vCPU-minutes."]}}